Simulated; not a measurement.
{"formula": "Ce4O3Cl4", "space_group": "Pmm2", "property": "effective masses", "method": {"name": "r²SCAN+U without spin–orbit coupling or phonons, as the bare bands' conductivity masses, averaged over each edge's carriers at 300 K", "program": "The DFT code and BoltzTraP2 26.3.1"}, "notes": ["A carrier's mass is the harmonic mean over directions.", "The distance to the next band is the least at one k-point, among the states within 0.1 eV of the edge.", "A density-of-states mass is that of one band with both spins which would hold as many carriers.", "The moments are held in their order, which a real crystal may have lost at 300 K. Another order, even of nearly the same energy, can halve or double a heavy mass.", "These masses can depend strongly on the U, and with the same U two codes differed by a quarter in one of our tests. Real carriers in such a crystal may hop as small polarons, which are left out.", "Coordinates of k are in the reciprocal axes of the conventional cell.", "The remaining notes are on the crystal's structure and ground state.", "In our tests on UO₂, CeO₂ and CeF₃, the gap in r²SCAN+U was about 1 to 3 eV too narrow (against the measured gaps in Chen and Kaltsoyannis, J. Phys. Chem. C 126, 11426, 2022; Lukens et al., Chemical Science, 2023; and Itoh et al., Journal of Luminescence, 2009).", "r²SCAN+U can choose the wrong magnetic order, or give one to a crystal that really has none."], "caution": "Some of these results are doubtful; see the notes after them.", "values": {"electron_mass_mₑ": 2.9, "electron_masses_by_direction_mₑ": {"along a": 1.9, "along b": 2.1, "along c": 17}, "electron_density_of_states_mass_mₑ": 2.0, "effective_density_of_conduction_states_at_300_K_per_cm3": 6.9e+19, "conduction_bottom_at": "zone-boundary point k = (0, 0, 0.5)", "distance_to_the_next_conduction_band_of_its_spin_eV": 0.13, "distance_to_the_conduction_bottom_of_the_other_spin_eV": 0.28, "hole_mass_mₑ": 4.4, "hole_masses_by_direction_mₑ": {"along c": 2.6, "along a": 5.6, "along b": 8.7}, "hole_density_of_states_mass_mₑ": 3.0, "effective_density_of_valence_states_at_300_K_per_cm3": 1.3e+20, "valence_top_at": "zone-boundary point k = (0.5, 0, 0.5)", "distance_to_the_next_valence_band_of_its_spin_eV": 1.01, "distance_to_the_valence_top_of_the_other_spin_eV": 0.05}, "structure": {"cell": {"a": 4.034, "b": 8.075, "c": 6.943}, "sites": [["Ce", "1a", 0, 0, 0], ["Ce", "1b", 0, 0.5, 0.0142], ["Ce", "2h", 0.5, 0.2479, 0.6481], ["O", "1c", 0.5, 0, 0.8255], ["O", "2g", 0, 0.2571, 0.8274], ["Cl", "1a", 0, 0, 0.4576], ["Cl", "1b", 0, 0.5, 0.4702], ["Cl", "2h", 0.5, 0.251, 0.1919]], "relaxed_in": "r²SCAN+U (U = 1 eV on Ce)", "starting_structure": "a calculated one from the Open Quantum Materials Database"}, "ground_state": {"method": "r²SCAN+U", "program": "dft", "energy_above_hull_meV_per_atom": 0, "magnetic_order": "ferrimagnetic", "kind_of_order_is_decided_in_this_method": false}, "notes_on_the_results": {"notes": ["The gap of these bands, 0.31 eV, is well under HSE06's, 1.18, so their edges may be other states than the real ones, or have other shapes.", "The conduction band may be cerium's 4f, which r²SCAN misplaces.", "The remaining notes are on the crystal's structure and ground state.", "The lowest calculated mixture of competing phases rests on the fitted energy of Ce, with which that metal's compounds are usually off by 0.1 eV for each of its atoms, and seldom by over 0.3. Alloys and other metal-rich compounds of Ce are left out in r²SCAN+U, and one of them might lower the mixture.", "The magnetic order is undecided, since the lowest states are too close to rank with confidence.", "The gap depends on the order: in r²SCAN+U and on the same k-points, another state, with opposed spins and no net moment, has a gap that is 0.14 eV wider."], "on_the_method": {"known_error": "We have no test on magnets or on bands as narrow as its holes', whose masses depend strongly on the functional and the U, and whose real carriers often hop as small polarons."}}, "run_times": {"this_property": ["r²SCAN+U single point with band energies, 4 runs (11 atoms, 192 k-points, spin-polarised): from 93 s (bands at 54 k-points) to 2.7 min (bands at 320 k-points) on 16 vCPUs (AMD EPYC), summing to 8.3 min.", "BoltzTraP2, band interpolation and Boltzmann transport (11 atoms, 9 bands, 288 irreducible k-points): 6 s on 4 vCPUs (AMD EPYC).", "Together these used 2.2 vCPU-hours."]}}